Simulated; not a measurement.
{"formula": "Mg2V3O8", "space_group": "C2/m", "property": "Raman spectrum", "method": {"name": "harmonic modes at Γ, from force constants by displacements in r²SCAN+U", "program": "The DFT code, with our own scripts for the modes and their symmetries", "known_error": "In our tests on 11 magnets with a gap, ten of them with a U, half of 62 measured Raman lines were met within 1.2%, and nine in ten within 3.8%."}, "notes": ["Only a few kinds of bond are examined in naming a mode's motion, so it may also stretch others.", "The magnetic order has less symmetry than the atoms, and the modes are averaged over its domains, so any splitting that it causes is left out.", "Scattering by magnons is left out.", "The remaining notes are on the crystal's structure and ground state.", "r²SCAN+U can choose the wrong magnetic order, or give one to a crystal that really has none.", "A U can give moments to a compound with one d electron that really has none, as it does the metal SrVO₃, and VO₂, whose ions really pair."], "caution": "The crystal's structure or ground state is in some doubt; see the notes after the results.", "values": {"lines_allowed_by_symmetry": 18, "strongest_line_cm-1": null, "strongest_line_percent_of_area": null, "strongest_line_efficiency_1e-9_per_cm_per_sr": null, "total_efficiency_1e-9_per_cm_per_sr": null, "lines": [{"frequency_cm-1": 170, "symmetry": "Bg", "kinetic_energy_and_motion": "V 63%, Mg 31%"}, {"frequency_cm-1": 227, "symmetry": "Ag", "kinetic_energy_and_motion": "O 72%, Mg 25%"}, {"frequency_cm-1": 229, "symmetry": "Bg", "kinetic_energy_and_motion": "V 68%, Mg 18%"}, {"frequency_cm-1": 245, "symmetry": "Ag", "kinetic_energy_and_motion": "Mg 56%, V 24%, O 20%"}, {"frequency_cm-1": 272, "symmetry": "Ag", "kinetic_energy_and_motion": "Mg 78%, O 18%"}, {"frequency_cm-1": 285, "symmetry": "Bg", "kinetic_energy_and_motion": "O 98%"}, {"frequency_cm-1": 331, "symmetry": "Bg", "kinetic_energy_and_motion": "Mg 40%, V 33%, O 27%"}, {"frequency_cm-1": 360, "symmetry": "Ag", "kinetic_energy_and_motion": "V 45%, Mg 38%, O 18%"}, {"frequency_cm-1": 391, "symmetry": "Bg", "kinetic_energy_and_motion": "O 91%"}, {"frequency_cm-1": 401, "symmetry": "Ag", "kinetic_energy_and_motion": "O 99%"}, {"frequency_cm-1": 446, "symmetry": "Ag", "kinetic_energy_and_motion": "O 98%"}, {"frequency_cm-1": 466, "symmetry": "Bg", "kinetic_energy_and_motion": "O 89%; stretches V–O"}, {"frequency_cm-1": 492, "symmetry": "Bg", "kinetic_energy_and_motion": "O 91%; stretches V–O"}, {"frequency_cm-1": 561, "symmetry": "Ag", "kinetic_energy_and_motion": "O 93%; stretches V–O"}, {"frequency_cm-1": 630, "symmetry": "Bg", "kinetic_energy_and_motion": "O 84%; stretches V–O"}, {"frequency_cm-1": 642, "symmetry": "Ag", "kinetic_energy_and_motion": "O 87%; stretches V–O"}, {"frequency_cm-1": 703, "symmetry": "Ag", "kinetic_energy_and_motion": "O 100%; stretches V–O"}, {"frequency_cm-1": 723, "symmetry": "Ag", "kinetic_energy_and_motion": "O 95%; stretches V–O"}], "optical_modes_by_where_symmetry_allows_them": {"Raman": "10Ag + 8Bg", "infrared": "7Au + 11Bu"}}, "structure": {"cell": {"a": 10.41, "b": 5.891, "c": 4.78, "beta": 111.38}, "sites": [["Mg", "4i", 0.2724, 0, 0.8414], ["V", "2a", 0, 0, 0], ["V", "4h", 0, 0.2765, 0.5], ["O", "4i", 0.1053, 0, 0.4023], ["O", "4i", 0.3922, 0, 0.5847], ["O", "8j", 0.116, 0.2263, 0.8941]], "relaxed_in": "r²SCAN+U (U = 1 eV on V)", "starting_structure": "a calculated one from the Alexandria database"}, "ground_state": {"method": "r²SCAN+U", "program": "dft", "energy_above_hull_meV_per_atom": 51, "magnetic_order": "antiferromagnetic"}, "notes_on_the_results": {"notes": ["The lines' areas aren't calculated. The DFT code gives a magnet's only in a GGA, and in PBEsol without a U this one has no gap, or almost none.", "A separate calculation of its harmonic spectrum, by frozen waves, found no imaginary mode at its own wavevectors.", "The remaining notes are on the crystal's structure and ground state.", "Another structure of this formula, one from the Materials Project in space group P31c, lies 8 meV per atom below the crystal."]}, "run_times": {"this_property": ["r²SCAN+U finite-difference Γ-point phonons with their ground state (26 atoms, 96 k-points, spin-polarised): 1.9 h on 16 vCPUs (AMD EPYC).", "PBEsol single point (26 atoms, 32 k-points, spin-polarised): 14 s on 4 vCPUs (AMD EPYC).", "Together these used 30 vCPU-hours."]}}